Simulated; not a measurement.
{"formula": "Sr2Co(BO3)2", "space_group": "C2/m", "property": "quasiparticle band gap", "method": {"name": "G₀W₀ from r²SCAN, without phonons or spin–orbit coupling, but for the values that name the coupling", "program": "VASP 6.6.1", "known_error": "In our tests on 16 magnetic insulators of 3d metals, G₀W₀ from r²SCAN missed the measured gap, mostly an optical one, by 0.35 eV on average and by 1.1 at worst, and was usually too narrow."}, "notes": ["The d orbitals of Co are filled as in the ground state, but neither r²SCAN nor G₀W₀ has a U.", "Whether the gap is direct is judged in the zone of the magnetic cell, which is twice as large as the crystal's primitive cell and folds its bands.", "Excitations within a partly filled d shell can absorb light far below this gap.", "VASP gives the quasiparticle levels, in the ground state's magnetic order, and our own scripts extrapolate them in k-points and basis and interpolate them between k-points.", "The remaining notes are on the crystal's structure and ground state.", "r²SCAN+U can choose the wrong magnetic order, or give one to a crystal that really has none."], "caution": "Some of these results are doubtful; see the notes after them.", "values": {"band_gap_eV": 4.46, "gap_type": "direct, or nearly so", "least_direct_gap_eV": 4.46, "numerical_error_eV": 0.2, "band_gap_with_spin_orbit_eV": 4.46, "band_gap_in_r²SCAN_eV": 1.75, "quasiparticle_weight_at_valence_top": 0.72, "quasiparticle_weight_at_conduction_bottom": 0.7}, "measured": ["Measured: band gap 3.5 eV (powder, UV-vis diffuse reflectance)."], "structure": {"cell": {"a": 9.06, "b": 5.142, "c": 6.119, "beta": 118.11}, "sites": [["Sr", "4i", 0.2077, 0, 0.6862], ["Co", "2a", 0, 0, 0], ["B", "4i", 0.4407, 0, 0.2377], ["O", "4i", 0.2721, 0, 0.1599], ["O", "8j", 0.0285, 0.269, 0.2752]], "relaxed_in": "r²SCAN+U (U = 2.3 eV on Co)", "starting_structure": "a calculated one from the Open Quantum Materials Database"}, "ground_state": {"method": "r²SCAN+U", "program": "our DFT code", "energy_above_hull_meV_per_atom": 0, "band_gap_eV": 3.54, "magnetic_order": "antiferromagnetic"}, "notes_on_the_results": {"notes": ["Other k-points, in another valley or along a flat band, lie so near an edge in energy that whether the gap is direct is too close to tell.", "By their charge within the atoms' spheres, the states at the top are 76% Co d and 15% O p, and those at the bottom 84% Co d. In these runs r²SCAN's own gap is 1.75 eV. The electrons' permittivity ε∞, in the RPA on r²SCAN's orbitals, is 3.2 on the finest mesh. The quasiparticles' weights Z are 0.72 at the top and 0.70 at the bottom.", "Convergence: meshes of 8 and 12 k-points, with the screening and the empty bands cut off at 100 eV, put the two edge states 4.92 eV apart. Extrapolating the mesh changes that by 0.00 eV, and extrapolating the basis by −0.46 eV. These steps are numerical, and only their sum is G₀W₀'s gap. The basis's effect was found on a coarse mesh, in the chemical cell with parallel spins, with cutoffs of up to 400 eV, and carried to these states by a fit on their orbitals. The gap's numerical error is about ±0.20 eV, mostly from the basis.", "With spin–orbit coupling and the spins along c, the gap is 4.46 eV. The shifts are those of like states in self-consistent r²SCAN+U, at the edges' k-points and others near them in energy. That run has a U of 4 eV, starts from the collinear filling of the d orbitals, and tries no other."]}, "run_times": {"this_property": ["Our DFT code, r²SCAN+U single point with band energies (22 atoms, 168 k-points, bands at 4 k-points, spin-polarised): 19 s on 16 vCPUs (AMD EPYC)."]}}